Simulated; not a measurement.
{"formula": "IrO3", "space_group": "R-3c", "property": "relaxed structure and formation energy", "method": {"name": "r²SCAN", "program": "our DFT code", "known_error": "On oxides and halides in our tests, it missed measured formation enthalpies by 0.07 eV per atom and volumes by 1% on average. Its competing phases and elements may have used any of our builds. Put on one zero, their energies agreed within 0.13 meV per atom in nine of ten, but about one magnetic run in fifty ended in another state."}, "notes": ["A learned potential took the relaxation's first steps, and DFT finished it. No distortion of lower symmetry was looked for, except any that an order of spins or orbitals brings, so the crystal may be unstable against one.", "The values with spin–orbit coupling rest on a further run, with no atom moved. All the others leave it out. In our tests on six compounds, our DFT code and VASP differed by 0.01 eV per atom on average in the coupling's effect on the formation energy.", "The hull is built from a list of measured and predicted phases of these elements, in the same method. Most of those were relaxed by a learned potential and then loosely by DFT, which in a few left the potential's cell as it was.", "In our tests the cohesive energies of 22 transition metals missed by 0.4 eV per atom on average, and a compound carries its elements' errors in proportion.", "The states at the Fermi level are averaged over about 0.1 eV.", "The formation energy is relative to fcc Ir and O₂ molecules."], "structure": {"cell": {"a": 4.809, "c": 12.752}, "sites": [["Ir", "6b", 0, 0, 0], ["O", "18e", 0.3435, 0, 0.25]], "relaxed_in": "r²SCAN", "before_relaxation": {"source": "a calculated one from the Open Quantum Materials Database", "space_group": "R-3c", "cell": {"a": 4.823, "c": 12.735}, "sites": [["Ir", "6b", 0, 0, 0], ["O", "18e", 0.3364, 0, 0.25]]}}, "values": {"formation_energy_eV_per_atom": -0.609, "energy_above_hull_meV_per_atom": 110, "cohesive_energy_eV_per_atom": 4.52, "band_gap_eV": 0.0, "states_at_fermi_level_per_eV_per_atom": 0.44, "unenhanced_sommerfeld_coefficient_mJ_per_K2_per_mol_of_atoms": 1.04, "density_g_per_cm3": 9.37, "volume_Å3_per_atom": 10.64, "magnetic_order": "none", "formation_energy_with_spin_orbit_eV_per_atom": -0.637, "band_gap_with_spin_orbit_eV": 0.0, "states_at_fermi_level_with_spin_orbit_per_eV_per_atom": 0.36, "dimensions_of_bonding": 3, "is_polar": false, "nearest_neighbours_Å": {"Ir–O": 1.9}, "neighbours": {"Ir": "6 O at 1.90 Å [IrO₆ octahedron]", "O": "2 Ir at 1.90 Å (133° apart)"}, "shortest_distances_of_other_pairs_Å": {"Ir–Ir": 3.5}, "lowest_mixture_of_other_formulas": [{"formula": "IrO2", "space_group": "P4_2/mnm", "share_of_atoms": 0.75, "formation_energy_eV_per_atom": -0.949, "structure_is_from": "the Materials Project"}, {"formula": "O2", "space_group": "C2/m", "share_of_atoms": 0.25, "formation_energy_eV_per_atom": -0.028, "structure_is_from": "the Materials Project"}], "energy_above_that_mixture_meV_per_atom": 110}, "notes_on_the_results": {"notes": ["Through its 6 O, Ir shares corners with 6 Ir (Ir–O–Ir 133°).", "Another structure of this formula, one from the Materials Project in space group Cmcm, lies 92 meV per atom above the crystal.", "The relaxed crystal is itself among the listed phases, one from OQMD.", "No lower state came from starting with parallel or opposed spins."]}, "run_times": {"relaxation_and_ground_state": ["The learned potential PET-MAD, first guess at the structure, which DFT may not use (8 atoms): 16 s on 4 vCPUs (AMD EPYC).", "Our DFT code, r²SCAN single point, 8 runs: from 4 s (8 atoms, 6×6×6 k-mesh, light settings) to 10 s (16 atoms, 108 k-points, spin-polarised, light settings) on 4 vCPUs (AMD EPYC), summing to 60 s.", "Our DFT code, r²SCAN single point, 3 runs (16 atoms, 108 k-points, spin-polarised, light settings): 6 to 9 s each on 16 vCPUs (AMD EPYC), summing to 22 s.", "Our DFT code, r²SCAN relaxation (8 atoms, 448 k-points, 7 steps): 10 s on 4 vCPUs (AMD EPYC).", "Our DFT code, r²SCAN single point with band energies (8 atoms, 8×8×8 k-mesh, bands at 288 k-points): 6 s on 16 vCPUs (AMD EPYC).", "Our DFT code, r²SCAN single point with density of states (8 atoms, 6×6×6 k-mesh, 12×12×12 k-mesh for the density of states): 9 s on 4 vCPUs (AMD EPYC).", "Our DFT code, r²SCAN+SOC single point with density of states (8 atoms, 6×6×6 k-mesh, 12×12×12 k-mesh for the density of states): 9 s on 16 vCPUs (AMD EPYC).", "Together these used 16 vCPU-minutes."]}}